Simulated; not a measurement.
{"formula": "Sb3TeSe6", "space_group": "P2_1/m", "property": "phonon spectrum", "method": {"name": "harmonic phonons by finite displacements in r²SCAN+rVV10", "program": "Our DFT code for the forces and phonopy 4.13 for the interpolation, with our own scripts for the force constants and sums", "known_error": "In our tests of r²SCAN, 11 of 136 crystals with a measured structure had an imaginary mode, and in 7 crystals whose lowest mode was at 20i to 73i cm⁻¹, VASP's lay within 9 cm⁻¹ of it."}, "notes": ["The force constants are from frozen waves at 8 distinct wavevectors, on a superlattice that is at least 8 Å across.", "The electrons are smeared by 0.15 eV, which weakens any anomaly that comes from the Fermi surface.", "The zone's boundary is listed only where a wave doubles the cell.", "In a metal an imaginary mode can depend on the functional: in our test on a compound without moments, one of about 70i cm⁻¹ in r²SCAN was a real 75 in PBEsol.", "The k-points can move a metal's low modes far: in our tests a denser mesh raised one by half in one metal, and made a large imaginary one real in another.", "The dispersion's lines are in the reciprocal axes of the conventional cell, and run from Γ up to the wave that doubles the primitive cell. A point with * is interpolated, which is least sure for the lowest branches, and can make a real mode imaginary. On a superlattice under 10 Å across, a low mode with * can be off by half or more, as one was in our test of HfVGe.", "A negative frequency is an imaginary one.", "Wavevectors q are in the reciprocal axes of the conventional cell.", "The values leave out spin–orbit coupling."], "caution": "Some of these results are doubtful; see the notes after them.", "structure": {"cell": {"a": 11.933, "b": 4.264, "c": 12.201, "beta": 108.36}, "sites": [["Sb", "2e", 0.0663, 0.25, 0.3446], ["Sb", "2e", 0.4232, 0.25, 0.8642], ["Sb", "2e", 0.6445, 0.25, 0.5611], ["Te", "2e", 0.8483, 0.25, 0.0389], ["Se", "2e", 0.0276, 0.25, 0.8758], ["Se", "2e", 0.2492, 0.25, 0.2729], ["Se", "2e", 0.403, 0.25, 0.0721], ["Se", "2e", 0.4296, 0.25, 0.6033], ["Se", "2e", 0.753, 0.25, 0.2009], ["Se", "2e", 0.8698, 0.25, 0.51]], "relaxed_in": "r²SCAN+rVV10", "starting_structure": "a calculated one from the Alexandria database"}, "values": {"has_imaginary_modes": true, "most_imaginary_frequency_cm-1": -110, "most_imaginary_at": "q = (1/2, 0, 0)", "highest_frequency_cm-1": 222, "optical_frequencies_at_gamma_cm-1": [-109, -108, 12, 20, 21, 30, 30, 32, 39, 40, 42, 44, 46, 50, 52, 53, 55, 67, 67, 68, 69, 70, 82, 86, 86, 88, 90, 91, 101, 110, 110, 114, 118, 122, 123, 124, 124, 129, 129, 136, 138, 143, 148, 151, 151, 158, 159, 166, 172, 179, 181, 196, 198, 204, 206, 209, 221], "frequencies_at_zone_boundary_cm-1": {"q = (1/2, 0, 0)": [-110, -107, 7, 12, 16, 18, 20, 25, 30, 31, 32, 34, 36, 39, 44, 45, 47, 48, 52, 61, 61, 67, 68, 72, 75, 78, 82, 85, 87, 88, 97, 101, 111, 114, 117, 122, 123, 124, 125, 126, 129, 131, 135, 135, 148, 151, 152, 156, 159, 160, 167, 171, 174, 184, 196, 198, 206, 207, 210, 219], "q = (0, 0, 1/2)": [-109, -107, -21, 10, 11, 16, 18, 26, 29, 31, 33, 39, 40, 41, 42, 43, 46, 50, 54, 61, 63, 67, 68, 70, 72, 81, 85, 87, 88, 88, 92, 102, 105, 113, 114, 118, 122, 123, 124, 124, 129, 130, 134, 136, 145, 148, 152, 152, 155, 162, 167, 173, 179, 182, 196, 198, 204, 207, 208, 222], "q = (1/2, 0, 1/2)": [-109, -109, 10, 16, 16, 18, 28, 28, 30, 32, 36, 36, 38, 38, 39, 44, 44, 52, 52, 56, 63, 68, 69, 71, 74, 78, 83, 84, 87, 88, 101, 102, 103, 114, 117, 122, 123, 124, 125, 126, 129, 134, 135, 135, 144, 146, 153, 156, 157, 162, 167, 171, 174, 183, 196, 198, 205, 206, 210, 222], "q = (1/2, 1/2, 0)": [-53, -53, -32, -32, -29, -29, 44, 44, 47, 47, 49, 49, 52, 52, 58, 58, 61, 61, 70, 70, 74, 74, 83, 83, 92, 92, 95, 95, 98, 98, 108, 108, 111, 111, 116, 116, 119, 119, 124, 124, 126, 126, 134, 134, 139, 139, 146, 146, 151, 151, 160, 160, 176, 176, 201, 201, 203, 203, 204, 204], "q = (1/2, 1/2, 1/2)": [-52, -52, -31, -31, -29, -29, 44, 44, 48, 48, 49, 49, 52, 52, 57, 57, 62, 62, 68, 68, 75, 75, 85, 85, 89, 89, 95, 95, 98, 98, 109, 109, 113, 113, 116, 116, 121, 121, 122, 122, 125, 125, 134, 134, 139, 139, 147, 147, 151, 151, 160, 160, 174, 174, 199, 199, 204, 204, 205, 205], "q = (0, 1/2, 1/2)": [-52, -52, -31, -31, -29, -29, 39, 39, 48, 48, 52, 52, 52, 52, 57, 57, 62, 62, 69, 69, 72, 72, 85, 85, 91, 91, 93, 93, 101, 101, 108, 108, 112, 112, 117, 117, 122, 122, 123, 123, 124, 124, 135, 135, 139, 139, 147, 147, 151, 151, 160, 160, 173, 173, 199, 199, 202, 202, 207, 207], "q = (0, 1/2, 0)": [-51, -51, -31, -31, -29, -29, 37, 37, 48, 48, 51, 51, 53, 53, 58, 58, 61, 61, 68, 68, 75, 75, 85, 85, 91, 91, 92, 92, 98, 98, 108, 108, 114, 114, 118, 118, 122, 122, 123, 123, 125, 125, 131, 131, 140, 140, 147, 147, 150, 150, 162, 162, 174, 174, 200, 200, 203, 203, 205, 205]}, "dispersion_cm-1": {"(ζ, 0, 0)": {"ζ = 0": [-109, -108, 0, 0, 0, 12, 20, 21, 30, 30, 32, 39, 40, 42, 44, 47, 49, 52, 53, 55, 67, 67, 68, 69, 70, 82, 85, 86, 88, 90, 91, 101, 110, 110, 114, 118, 122, 123, 124, 124, 129, 129, 136, 138, 143, 147, 151, 151, 158, 159, 166, 172, 179, 181, 196, 198, 205, 206, 209, 221], "ζ = 1/4*": [-109, -108, 5, 5, 14, 15, 17, 22, 24, 35, 35, 36, 39, 41, 43, 44, 47, 52, 54, 58, 63, 67, 68, 70, 73, 79, 84, 85, 88, 88, 94, 101, 110, 114, 117, 120, 122, 123, 124, 125, 129, 130, 135, 137, 144, 149, 150, 155, 158, 160, 165, 173, 176, 183, 196, 198, 204, 208, 209, 220], "ζ = 1/2": [-110, -107, 7, 12, 16, 18, 20, 25, 30, 31, 32, 34, 36, 39, 44, 45, 47, 48, 52, 61, 61, 67, 68, 72, 75, 78, 82, 85, 87, 88, 97, 101, 111, 114, 117, 122, 123, 124, 125, 126, 129, 131, 135, 135, 148, 151, 152, 156, 159, 160, 167, 171, 174, 184, 196, 198, 206, 207, 210, 219]}, "(0, ζ, 0)": {"ζ = 0": [-109, -108, 0, 0, 0, 12, 20, 21, 30, 30, 32, 39, 40, 42, 44, 47, 49, 52, 53, 55, 67, 67, 68, 69, 70, 82, 85, 86, 88, 90, 91, 101, 110, 110, 114, 118, 122, 123, 124, 124, 129, 129, 136, 138, 143, 147, 151, 151, 158, 159, 166, 172, 179, 181, 196, 198, 205, 206, 209, 221], "ζ = 1/4*": [-84, -79, -3, 25, 29, 35, 38, 39, 44, 45, 52, 57, 58, 61, 62, 63, 67, 70, 76, 76, 80, 83, 83, 87, 88, 90, 96, 97, 99, 100, 102, 103, 107, 110, 113, 113, 114, 115, 117, 118, 120, 129, 130, 133, 135, 136, 141, 142, 154, 155, 155, 157, 170, 172, 195, 200, 202, 203, 205, 211], "ζ = 1/2": [-51, -51, -31, -31, -29, -29, 37, 37, 48, 48, 51, 51, 53, 53, 58, 58, 61, 61, 68, 68, 75, 75, 85, 85, 91, 91, 92, 92, 98, 98, 108, 108, 114, 114, 118, 118, 122, 122, 123, 123, 125, 125, 131, 131, 140, 140, 147, 147, 150, 150, 162, 162, 174, 174, 200, 200, 203, 203, 205, 205]}, "(0, 0, ζ)": {"ζ = 0": [-109, -108, 0, 0, 0, 12, 20, 21, 30, 30, 32, 39, 40, 42, 44, 47, 49, 52, 53, 55, 67, 67, 68, 69, 70, 82, 85, 86, 88, 90, 91, 101, 110, 110, 114, 118, 122, 123, 124, 124, 129, 129, 136, 138, 143, 147, 151, 151, 158, 159, 166, 172, 179, 181, 196, 198, 205, 206, 209, 221], "ζ = 1/4*": [-109, -107, -12, 9, 11, 12, 16, 21, 28, 32, 36, 38, 40, 41, 43, 44, 49, 51, 54, 58, 65, 67, 68, 69, 71, 81, 85, 86, 88, 88, 92, 101, 107, 112, 114, 118, 122, 123, 124, 124, 129, 129, 135, 137, 144, 148, 151, 153, 156, 161, 167, 172, 179, 182, 196, 198, 204, 206, 208, 222], "ζ = 1/3*": [-109, -107, -17, 10, 12, 12, 19, 24, 27, 32, 37, 38, 39, 40, 42, 44, 48, 50, 54, 59, 64, 67, 68, 70, 72, 81, 85, 87, 88, 88, 92, 102, 106, 113, 114, 118, 122, 123, 124, 124, 129, 129, 135, 137, 145, 148, 151, 153, 155, 162, 167, 173, 179, 182, 196, 198, 204, 207, 208, 222], "ζ = 1/2": [-109, -107, -21, 10, 11, 16, 18, 26, 29, 31, 33, 39, 40, 41, 42, 43, 46, 50, 54, 61, 63, 67, 68, 70, 72, 81, 85, 87, 88, 88, 92, 102, 105, 113, 114, 118, 122, 123, 124, 124, 129, 130, 134, 136, 145, 148, 152, 152, 155, 162, 167, 173, 179, 182, 196, 198, 204, 207, 208, 222]}}, "density_of_states": {"bin_width_cm-1": 20, "percent_of_modes": [2, 7, 12, 11, 12, 13, 13, 9, 5, 3, 7, 0], "percent_imaginary": 5.0}, "mean_frequency_cm-1": null, "zero_point_energy_meV_per_atom": null, "vibrational_entropy_J_per_K_mol_atoms": null, "isochoric_heat_capacity_J_per_K_mol_atoms": null}, "ground_state": {"method": "r²SCAN+rVV10", "program": "our DFT code", "energy_above_hull_meV_per_atom": 80, "magnetic_order": "none"}, "notes_on_the_results": {"notes": ["The imaginary modes weren't calculated again with more k-points, although too few can make one where the bands are steep.", "There are imaginary modes at 8 of the 8 wavevectors that were calculated. The lowest calculated mode is 110i cm⁻¹ at q = (1/2, 0, 0). It has 65% of its kinetic energy on Se and 31% on Te, and moves the atoms mostly along b. Se moves furthest. So the crystal, as calculated, would distort at 0 K, unless zero-point motion prevents it. Heat can make such a structure stable, which harmonic phonons can't show.", "The sums over the modes don't count as values, since they need every mode to be real. With every imaginary mode, which is 5.0% of all, taken as a real one of the same size, the sums over the zone give a mean frequency of 104 cm⁻¹, a zero-point energy of 19.4 meV per atom, and at 298 K an entropy of 46.6 and a heat capacity of 24.3 J/(K·mol of atoms). The lowest gap in the spectrum runs from 184 to 194 cm⁻¹.", "The remaining notes are on the crystal's structure and ground state.", "Spin–orbit coupling takes the ground state's density of states at the Fermi level from 0.09 to 0.11 per eV per atom."]}, "run_times": {"this_property": ["Our DFT code, r²SCAN+rVV10 single point, 161 runs: from 21 s (20 atoms, 96 k-points) to 3.8 min (40 atoms, 48 k-points) on 16 vCPUs, summing to 3.6 h.", "phonopy, phonon spectrum and thermal properties from given force constants (20 atoms): 2 s on 4 vCPUs (AMD EPYC).", "phonopy, phonon density of states from given force constants (20 atoms): 2 s on 4 vCPUs (AMD EPYC).", "phonopy, phonon dispersion from given force constants (20 atoms): 1 s on 4 vCPUs (AMD EPYC).", "Together these used 57 vCPU-hours."]}}